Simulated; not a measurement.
{"formula": "SrPaCl6", "space_group": "C2/m", "property": "refractive index and optical absorption", "method": {"name": "r²SCAN+rVV10 by independent particles, moved to HSE06's gap, without excitons, local fields, phonons or spin–orbit coupling", "program": "dft", "known_error": "We have no test on magnets, and in our tests on 54 other crystals with direct gaps over 1.2 eV, it missed the refractive index measured below the gap by 3% on average."}, "notes": ["Spin–orbit coupling, which is left out, splits a partly filled f shell, and may change the gap and this spectrum markedly.", "The onsets share the error of HSE06's gap. We have no test on such magnets, and in our tests on four magnetic dioxides of actinides HSE06 missed the measured gap by 0.3 eV on average.", "Coordinates of k are in the reciprocal axes of the conventional cell.", "The remaining notes are on the crystal's structure and ground state.", "Few compounds of Pa have been made, so a missing competing phase is likelier than usual.", "A partly filled 5f shell has several states in r²SCAN, and a calculation can end in one that is up to 0.1 eV per atom above the lowest, with another gap and another ranking of the magnetic orders.", "r²SCAN puts the filled 5f levels of protactinium too high and the empty ones too low, so the real gap may be much wider than r²SCAN's, as it was by 1.5 to 2 eV in our tests of three dioxides.", "With spin–orbit coupling a gap in r²SCAN+rVV10 is usually too narrow, so it needn't be nearer the real one than the gap without.", "r²SCAN+rVV10 can choose the wrong magnetic order, or give one to a crystal that really has none."], "caution": "Some of these results are doubtful; see the notes after them.", "values": {"refractive_index_at_long_wavelengths": 1.68, "electronic_permittivity": 2.83, "refractive_index_at_589_nm": 1.7, "refractive_index_at_589_nm_by_polarisation": {"along b": 1.68, "at 28° from c": 1.71, "at 43° from a": 1.72}, "birefringence_at_long_wavelengths": 0.038, "birefringence_at_589_nm": 0.04, "abbe_number": 45, "onset_of_direct_absorption_at_1_per_μm_eV": 4.58, "onset_above_band_gap_eV": 1.29, "onset_of_direct_absorption_at_10_per_μm_eV": 6.51, "direct_absorption_at_589_nm_per_μm": 0, "efficiency_of_an_ideal_solar_cell_0.5_μm_thick_by_direct_absorption_percent": 0.2}, "structure": {"cell": {"a": 6.982, "b": 10.833, "c": 6.88, "beta": 104.64}, "sites": [["Sr", "2a", 0, 0, 0], ["Pa", "2d", 0, 0.5, 0.5], ["Cl", "4i", 0.2341, 0, 0.7126], ["Cl", "8j", 0.2143, 0.3341, 0.7468]], "relaxed_in": "r²SCAN+rVV10", "starting_structure": "a calculated one from the Open Quantum Materials Database"}, "ground_state": {"method": "r²SCAN+rVV10", "program": "dft", "energy_above_hull_meV_per_atom": 57, "magnetic_order": "ferromagnetic", "kind_of_order_is_decided_in_this_method": false}, "notes_on_the_results": {"notes": ["Every transition is moved up by 2.09 eV, which makes the least direct gap 3.31 eV, as in HSE06. That is also its band gap, to within 0.02 eV.", "The transition across r²SCAN+rVV10's least direct gap, at the zone-boundary point k = (0, 0, 0.5), is forbidden or nearly so: its Kane energy 2|p|²/m is under 0.01 eV. No transition at that point up to 3.0 eV higher has a mean Kane energy of 1 eV.", "Direct absorption that is under 1 per μm, but can still matter in a thick piece, begins at the least direct gap of 3.31 eV.", "Some polarisation reaches 1 per μm at 4.52 eV, and at 4.89 eV all of them do, a spread of 0.37 eV. The first polarisation lies at 8° from a and the last nearly perpendicular to the ab plane, 87° apart.", "Up to 10 eV, the mean ε₂, smoothed by 0.1 eV, has peaks of 0.32 at 5.0 eV, 1.9 at 7.0 eV and 4.4 at 8.7 eV.", "The shift exceeds the gap that it corrects, so the strength of the absorption near the edge is uncertain. Where that absorption is strong, the index is uncertain too, even at long wavelengths. In a magnet one shift for all transitions is crude, and those within an ion's own shell, which colour many such crystals, are missing. Local fields would lower the index and the absorption most for light polarised perpendicular to its layers. In our tests on four layered semiconductors, that index less the one within the layers was 0.2 to 0.6 too high, so a large birefringence may be half the real one, and a small one many times too small or of the wrong sign. With Pa, spin–orbit coupling could lower the edge by anything from almost nothing to about 1.2 eV, and no value from this spectrum is corrected for that. If p, d or f levels of Pa form a band edge, spin–orbit coupling mixes them, which can brighten a weak or forbidden transition, though not one that parity forbids, and can shrink the spread between polarisations. r²SCAN+rVV10 misplaces the f levels of Pa, so the transitions from or to them are unreliable.", "The remaining notes are on the crystal's structure and ground state.", "Another structure of this formula, one from Alexandria in space group R-3, lies 17 meV per atom below the crystal.", "The ground state's moments on protactinium are the spins alone, without the orbital moments that spin–orbit coupling brings. The real moments on protactinium, and their order, may be quite different, or they may vanish.", "The magnetic order is undecided, since the lowest states are too close to rank with confidence.", "The gap depends on the order: in r²SCAN+rVV10 and on the same k-points, another state, with opposed spins and no net moment, has a gap that is 0.05 eV wider."]}, "run_times": {"this_property": ["HSE06 single point with band energies, 2 runs (8 atoms, 24 k-points, bands at 4 k-points, spin-polarised): 2.3 to 2.6 min each on 16 vCPUs (Intel Xeon).", "PBEsol+U single point, 2 runs (8 atoms, 18 k-points, spin-polarised): 11 to 19 s each on 4 vCPUs (Intel Xeon).", "PBEsol+U search for the lowest filling of the orbitals (8 atoms, 18 k-points, spin-polarised, light settings): 45 s on 4 vCPUs (Intel Xeon).", "r²SCAN+rVV10 single point with independent-particle optics, 2 runs (8 atoms, 192 k-points, spin-polarised): 25 s (1 k-point for the optics, 31 empty bands) and 9.2 min (62 empty bands, k·p interpolation between the k-points) on 16 vCPUs (Intel Xeon).", "Together these used 3.9 vCPU-hours."]}}